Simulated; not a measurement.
{"property": "how strain changes a hop's barrier", "host": "diamond", "formula": "C", "defect": "an interstitial Pd", "symbol": "Pd_i", "method": "Plane-wave PAW DFT, in a supercell of 256 sites with one k-point away from Γ, Gaussian smearing of 0.01 eV and no symmetry, at 0 K and without vibrations, dispersion or spin–orbit coupling. The starts are the lowest form and the highest saddle of the lowest path for long-range travel that a search with elastic bands had found in r²SCAN, without strain and with an older build. r²SCAN relaxed the atoms to 0.005 eV/Å without strain, and to 0.01 at each strain of the series. The saddle, to twice those forces, came from a minimum-mode search that tested its curvature and order once but not its ends, and was mostly followed by relaxations across that mode and our own Newton steps along it. HSE06 and PBEsol each moved the atoms again, without strain. Each method has its own lattice and elastic constants, and its cutoff's middle is 450 eV in r²SCAN, 390 eV in HSE06 and 390 eV in PBEsol. Each relaxed cell was searched for lower electronic states. A strained one starts from the unstrained structure and magnetic order, so another form may come lower under strain. Dipoles come from the stress less the perfect supercell's, averaged over the defect's own symmetry.", "known_error": "This kind missed its check against measurements. The main methods missed five measured migration volumes, all small, by 93% of their mean size on average. Only one was in a host with a gap, germanium, where r²SCAN has the right sign but over twice the size. No saddle's anisotropy was checked. A migration volume can depend on the supercell's size, mostly in oxides and Ge. In r²SCAN a larger supercell changed 13 of 77 migration volumes by over 10% and 0.5 Å³, with a median of 19% among those. Ten of them were among the 32 in oxides, and two among the five in Ge.", "definitions": "Strain and stress are positive in tension. The conventional cell's a lies along x and its b in the plane of x and y, and tensors are listed as xx, yy, zz, yz, xz and xy. The elastic dipole is minus the formation energy's slope in the strain, with the atoms' chemical potentials fixed. The relaxation volume is that energy's slope in the pressure, where 1 Å³ is 6.24 meV/GPa. It's the crystal's change of volume at a fixed number of sites. An atom's listed neighbours are only its nearest, and may leave out bonds that are over about a tenth longer. The barrier is the saddle's energy over the lowest form's, which needn't lie beside it, and leaves out the defect's formation. The migration dipole is the saddle's less the mean over the lowest form's orientations, and a positive migration volume means that pressure raises the barrier. Under biaxial strain the crystal is a film on the named plane with a free face, and under uniaxial stress a bar along the named direction with free sides, both by linear elasticity. Slopes are for the printed orientation under each equivalent plane or direction. The series takes at each sign the one that lowers the energy most, as if the defect could turn, and does so for the form and the saddle separately, so it gives the easiest copy of this hop, which needn't be enough for long-range travel. The barrier's slopes hold only while a strain splits the lowest form's orientations by less than kT.", "notes": ["In its lowest form the added Pd has taken a site of C, and the lattice nearby has made room for the C that it ousted.", "This charge needn't be the stable one at a given Fermi level.", "The series changes the barrier by more than the margin at which the search met another form. No such rival was strained, so at the larger strains this needn't be the barrier to travel.", "At a biaxial strain of -2% in r²SCAN, the saddle may have changed its form, as an atom moved 0.24 Å and its energy is 54 meV higher than the stresses account for.", "At a biaxial strain of +2% in r²SCAN, the saddle may have changed its form, as an atom moved 0.28 Å and its energy is 71 meV higher than the stresses account for."], "host_crystal": {"space_group": "Fd-3m", "a_b_c_Å": {"r²SCAN": [3.56, 3.56, 3.56], "HSE06": [3.545, 3.545, 3.545], "PBEsol": [3.554, 3.554, 3.554]}, "volume_per_atom_Å3": {"r²SCAN": 5.64, "HSE06": 5.57, "PBEsol": 5.61}, "bulk_modulus_GPa": {"r²SCAN": 451, "HSE06": 471, "PBEsol": 451}, "elastic_constants_in_r²SCAN_GPa": {"C11": 1113, "C12": 120, "C44": 588}, "band_gap_eV": {"r²SCAN": 4.36, "HSE06": 5.33, "PBEsol": 4.03}, "gap_under_pressure_meV_per_GPa": {"r²SCAN": 5.1, "HSE06": 5.3, "PBEsol": 5.0}}, "lowest_form": {"charge": 0, "net_spin_μB": 0, "structure_in_r²SCAN": {"point_group_within_0.04_Å": "m", "in_words": "One Pd has 5 C at 1.94 to 1.99 Å and 3 C at 2.31 to 2.33 Å, and lies 0.47 Å from a site of C, which in the perfect crystal has 4 neighbours at a mean 1.54 Å. One C has 3 C at 1.32 to 1.47 Å, and lies 0.53 Å from a site of C, which in the perfect crystal has 4 neighbours at a mean 1.54 Å. One C lies between the sites, with 3 C at 1.32 to 1.39 Å. A site of C, which in the perfect crystal has 4 neighbours at a mean 1.54 Å, is empty, with 1 Pd at 1.08 Å and 3 C at 1.67 to 1.68 Å from its middle. In all, the count of empty sites is 1, and that of guests and atoms off their own sites 5. The host's other largest moves are C by 0.32 Å and C by 0.32 Å.", "nearest_atoms_Å": ["Pd -1.11 0.54 -0.54", "C 0.20 1.26 0.78", "C 0.60 0.01 0.94", "C 0.60 -0.94 -0.01", "C 0.20 -0.78 -1.26", "C 1.40 -0.33 2.04", "C 1.40 -2.04 0.33", "C -0.54 1.84 1.89", "C 1.28 1.86 -0.02", "C -1.45 -1.07 1.07", "C -2.37 -0.21 -1.80", "C -0.39 1.81 -1.81", "C -2.37 1.80 0.21"]}, "Bader_charges_and_volumes_in_r²SCAN": "Pd +0.63 e and 10.3 Å³; C -0.06 e and 5.3 Å³; C -0.10 e and 5.2 Å³", "elastic_dipole_eV": {"r²SCAN": [44.7, 77.2, 77.2, -21.0, 6.0, -6.0], "HSE06": [44.4, 78.0, 78.0, -21.0, 7.2, -7.2], "PBEsol": [44.3, 74.0, 74.0, -18.9, 4.7, -4.7]}, "relaxation_volume_Å3": {"r²SCAN": 23.6, "HSE06": 22.7, "PBEsol": 22.8}}, "saddle": {"charge": 0, "net_spin_μB": 0, "structure_in_r²SCAN": {"point_group_within_0.04_Å": "1", "in_words": "One Pd lies between the sites, with 10 C at 1.76 to 2.22 Å. One C has 3 C at 1.35 to 1.51 Å and 1 Pd at 1.76 Å, and lies 0.66 Å from a site of C, which in the perfect crystal has 4 neighbours at a mean 1.54 Å. The host's other largest moves are C by 0.47 Å, C by 0.37 Å, C by 0.37 Å and C by 0.34 Å.", "nearest_atoms_Å": ["C -0.62 -0.32 -0.53", "Pd 0.62 0.32 0.53", "C -1.19 -1.41 -1.10", "C 0.45 0.39 -1.30", "C -1.30 0.43 0.58", "C 0.90 -1.46 1.01", "C 1.84 1.69 0.10", "C 1.77 -0.45 1.90", "C -0.03 1.62 1.88", "C 2.67 0.60 0.89", "C 0.79 0.57 2.73", "C 0.83 2.50 0.92"]}, "Bader_charges_and_volumes_in_r²SCAN": "Pd +0.57 e and 9.0 Å³; C -0.14 e and 5.3 Å³", "elastic_dipole_eV": {"r²SCAN": [64.5, 67.0, 68.1, 10.2, 37.0, 11.4], "HSE06": [65.5, 67.7, 68.0, 11.2, 37.7, 11.9], "PBEsol": [62.7, 65.1, 66.0, 9.1, 34.5, 10.2]}, "relaxation_volume_Å3": {"r²SCAN": 23.6, "HSE06": 22.8, "PBEsol": 23.0}}, "hop": {"largest_moves_between_its_ends": "Pd by (-0.9, 0.0, 0.9) Å", "barrier_eV": {"r²SCAN": 4.17, "HSE06": 3.99, "PBEsol": 3.76}, "migration_dipole_eV": {"r²SCAN": [-1.8, 0.7, 1.7, 10.2, 37.0, 11.4], "HSE06": [-1.3, 0.9, 1.2, 11.2, 37.7, 11.9], "PBEsol": [-1.4, 1.0, 1.9, 9.1, 34.5, 10.2]}, "migration_volume_Å3": {"r²SCAN": 0.1, "HSE06": 0.1, "PBEsol": 0.2}, "slopes_of_the_barrier": {"meV_per_%_of_biaxial_strain": {"(0 0 1)": {"r²SCAN": 15, "HSE06": 7, "PBEsol": 9}, "(0 1 0)": {"r²SCAN": 3, "HSE06": 3, "PBEsol": -2}, "(1 0 0)": {"r²SCAN": -28, "HSE06": -24, "PBEsol": -32}}, "meV_per_%_of_strain_under_uniaxial_stress": {"[1 1 0]": {"r²SCAN": -108, "HSE06": -117, "PBEsol": -98}, "[1 -1 0]": {"r²SCAN": 123, "HSE06": 123, "PBEsol": 107}, "[1 0 -1]": {"r²SCAN": 376, "HSE06": 383, "PBEsol": 348}, "[0 1 1]": {"r²SCAN": -117, "HSE06": -125, "PBEsol": -108}, "[1 0 1]": {"r²SCAN": -374, "HSE06": -380, "PBEsol": -350}, "[0 1 -1]": {"r²SCAN": 90, "HSE06": 101, "PBEsol": 76}}}, "classical_rates_with_an_assumed_prefactor_of_1e13_per_s": {"at_400_°C": {"log10_of_hops_per_s": {"r²SCAN": -18.2, "HSE06": -16.9, "PBEsol": -15.1}, "factor_at_1_GPa_of_pressure": {"r²SCAN": 0.99, "HSE06": 0.99, "PBEsol": 0.98}, "range_of_the_methods_in_decades": 3.1}, "at_1000_°C": {"log10_of_hops_per_s": {"r²SCAN": -3.5, "HSE06": -2.8, "PBEsol": -1.9}, "factor_at_1_GPa_of_pressure": {"r²SCAN": 1.0, "HSE06": 0.99, "PBEsol": 0.99}, "range_of_the_methods_in_decades": 1.6}}}, "agreement_of_the_methods": "Each of the defect's volumes and slopes has 3 methods. Of the 10 that aren't close to zero, they agree on every sign, and their range is a median 13% of the largest size.", "series_in_r²SCAN": {"hydrostatic_pressure": {"volume_change_%": [-1.5, 0.0, 1.5], "pressure_GPa": [6.97, 0.0, -6.56], "lowest_form": {"change_in_formation_energy_meV": [1009, 0, -982], "mean_distance_from_Pd_to_its_5_nearest_C_Å": [1.95, 1.958, 1.966]}, "saddle": {"change_in_formation_energy_meV": [1013, 0, -984], "mean_distance_from_Pd_to_its_6_nearest_C_Å": [1.862, 1.87, 1.878]}, "barrier_eV": [4.172, 4.168, 4.166]}, "biaxial_strain_on_(0 0 1)_unless_another_is_named": {"strain_%": [-2.0, -1.0, 0.0, 1.0, 2.0], "stress_GPa": [-26.07, -12.54, 0.0, 11.62, 22.38], "volume_change_per_unit_strain": 1.78, "lowest_form": {"plane": ["(0 0 1)", "(0 0 1)", null, "(1 0 0)", "(1 0 0)"], "change_in_formation_energy_meV": [2141, 1062, 0, -1436, -2848], "mean_distance_from_Pd_to_its_5_nearest_C_Å": [1.938, 1.948, 1.958, 1.966, 1.975]}, "saddle": {"plane": ["(0 0 1)", "(0 0 1)", null, "(1 0 0)", "(1 0 0)"], "change_in_formation_energy_meV": [2473, 1187, 0, -1200, -2278], "mean_distance_from_Pd_to_its_6_nearest_C_Å": [1.864, 1.861, 1.87, 1.879, 1.908]}, "barrier_eV": [4.499, 4.293, 4.168, 4.404, 4.737]}, "uniaxial_stress_along_[1 1 0]_unless_another_is_named": {"strain_%": [-1.0, 0.0, 1.0], "stress_GPa": [-12.3, 0.0, 11.54], "volume_change_per_unit_strain": 0.88, "lowest_form": {"direction": ["[1 1 0]", null, "[0 1 -1]"], "change_in_formation_energy_meV": [445, 0, -927], "mean_distance_from_Pd_to_its_5_nearest_C_Å": [1.946, 1.958, 1.96]}, "saddle": {"direction": ["[1 0 -1]", null, "[1 0 1]"], "change_in_formation_energy_meV": [208, 0, -953], "mean_distance_from_Pd_to_its_6_nearest_C_Å": [1.867, 1.87, 1.876]}, "barrier_eV": [3.931, 4.168, 4.142]}}, "run_times": ["r²SCAN relaxation and search for lower states of the perfect supercell, in the DFT code (256 atoms): 114 s on 8 vCPUs (AMD EPYC).", "r²SCAN relaxation and search for lower states, in the DFT code (257 atoms): 290 s on 8 vCPUs (Intel Xeon).", "r²SCAN relaxations and searches for lower states under strain of the perfect supercell, in the DFT code, 7 runs (256 atoms): 117 to 235 s each on 8 vCPUs (AMD EPYC).", "r²SCAN relaxations and searches for lower states under strain, in the DFT code (257 atoms): 1,834 s on 8 vCPUs (Intel Xeon).", "r²SCAN saddle search and search for lower states, in the DFT code (257 atoms): 927 s on 8 vCPUs (Intel Xeon).", "r²SCAN saddle searches and searches for lower states under strain, in the DFT code (257 atoms): 3,045 s on 8 vCPUs (AMD EPYC 9755).", "HSE06 relaxation and search for lower states of the perfect supercell, in the DFT code (256 atoms): 571 s on 8 vCPUs (AMD EPYC).", "HSE06 relaxation and search for lower states, in the DFT code (257 atoms): 29 s on one H100.", "HSE06 saddle search and search for lower states, in the DFT code (257 atoms): 31 s on one H100.", "PBEsol relaxation and search for lower states of the perfect supercell, in the DFT code (256 atoms): 39 s on 8 vCPUs (AMD EPYC).", "PBEsol relaxation and search for lower states, in the DFT code (257 atoms): 151 s on 8 vCPUs (AMD EPYC 9755).", "PBEsol saddle search and search for lower states, in the DFT code (257 atoms): 104 s on 8 vCPUs (Intel Xeon)."]}